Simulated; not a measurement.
{"formula": "Fe2NiAl", "space_group": "Immm", "property": "Bader charges", "method": {"name": "r²SCAN, with Bader's analysis of the density", "program": "our DFT code", "known_error": "In our tests on over 100 crystals, our DFT code's and VASP's mean charges of an element differed by 0.01 e in the median, and by about 0.3 e at most, in perchlorates, where our DFT code's match a calculation with all the electrons."}, "notes": ["A Bader charge is not an oxidation state: in a salt it's usually smaller, and in an alloy it also counts how the atoms share the space.", "Our own script averages the atoms' charges, and gives any maximum of the density on a bond between two like atoms of a non-metal or metalloid to those atoms.", "Electrons between the atoms, as in an electride, count as an atom's unless the density has a maximum there.", "The remaining notes are on the crystal's structure and ground state.", "r²SCAN puts the magnetic metals Cr, Fe and Co too low in energy beside many of their compounds, so one that has been made can seem unstable, most of all where that element is among its competing phases.", "r²SCAN can give a metal moments that are too large, or that the real one lacks, and can choose the wrong order."], "caution": "The crystal's structure or ground state is in some doubt; see the notes after the results.", "values": {"mean_charges_e": {"Fe": -0.19, "Ni": -1.23, "Al": 1.61}, "mean_basin_volumes_Å3": {"Fe": 12.7, "Ni": 15.3, "Al": 6.8}}, "structure": {"cell": {"a": 2.957, "b": 3.917, "c": 8.18}, "sites": [["Fe", "4i", 0, 0, 0.2443], ["Ni", "2b", 0, 0.5, 0.5], ["Al", "2d", 0.5, 0, 0.5]], "relaxed_in": "r²SCAN", "starting_structure": "a calculated one from the Alexandria database"}, "ground_state": {"method": "r²SCAN", "program": "our DFT code", "energy_above_hull_meV_per_atom": 75, "magnetic_order": "ferromagnetic"}, "notes_on_the_results": {"notes": ["The remaining notes are on the crystal's structure and ground state.", "Another structure of this formula, one from OQMD in space group F-43m, lies 26 meV per atom below the crystal."]}, "run_times": {"this_property": ["Our DFT code, r²SCAN single point with Bader charges (4 atoms, 4,608 k-points, spin-polarised): 52 s on 16 vCPUs (Intel Xeon)."]}}